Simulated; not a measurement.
{"formula": "Rb2CuHgCl6", "space_group": "I4/mmm", "property": "Bader charges", "method": {"name": "r²SCAN+U+rVV10 (U = 3 eV on Cu), with Bader's analysis of the density", "program": "our DFT code", "known_error": "In our tests on over 100 crystals, our DFT code's and VASP's mean charges of an element differed by 0.01 e in the median, and by about 0.3 e at most, in perchlorates, where our DFT code's match a calculation with all the electrons."}, "notes": ["Sites are numbered by element in the order of the structure's list, and are given only where an element's atoms differ by 0.05 e or more.", "A Bader charge is not an oxidation state: in a salt it's usually smaller, and in an alloy it also counts how the atoms share the space.", "Our own script averages the atoms' charges, and gives any maximum of the density on a bond between two like atoms of a non-metal or metalloid to those atoms.", "The values leave out spin–orbit coupling.", "The remaining notes are on the crystal's structure and ground state.", "In our tests on five chlorides and bromides, the gap in r²SCAN with a U was up to 1.5 eV too narrow.", "r²SCAN+U+rVV10 can choose the wrong magnetic order, or give one to a crystal that really has none."], "structure": {"cell": {"a": 7.206, "c": 10.306}, "sites": [["Rb", "4d", 0, 0.5, 0.25], ["Cu", "2a", 0, 0, 0], ["Hg", "2b", 0, 0, 0.5], ["Cl", "4e", 0, 0, 0.2685], ["Cl", "8h", 0.2243, 0.2243, 0]], "relaxed_in": "r²SCAN+U+rVV10 (U = 3 eV on Cu)", "starting_structure": "a calculated one, made by putting other elements into a structure from the Materials Project or the Crystallography Open Database and relaxing it with the learned potential PET-OMat"}, "values": {"mean_charges_e": {"Rb": 0.89, "Cu": 0.99, "Hg": 0.92, "Cl": -0.62}, "charges_of_unlike_sites_e": {"Cl1": -0.56, "Cl2": -0.64}, "mean_basin_volumes_Å3": {"Rb": 29.0, "Cu": 10.7, "Hg": 19.6, "Cl": 29.9}}, "ground_state": {"method": "r²SCAN+U+rVV10", "program": "our DFT code", "energy_above_hull_meV_per_atom": 10, "magnetic_order": "antiferromagnetic"}, "run_times": {"this_property": ["Our DFT code, r²SCAN+U+rVV10 single point with Bader charges (20 atoms, 108 k-points, spin-polarised): 2.0 min on 16 vCPUs (Intel Xeon)."]}}